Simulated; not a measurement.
{"formula": "Mn3Ni12In", "space_group": "P4/mmm", "property": "relaxed structure and formation energy", "method": {"name": "r²SCAN", "program": "dft", "known_error": "On magnetic metals in our tests, it missed measured formation enthalpies by 0.08 eV per atom and volumes by 2% on average. Its competing phases and elements may have used any of our builds. Put on one zero, their energies agreed within 0.13 meV per atom in nine of ten, but about one magnetic run in fifty ended in another state."}, "notes": ["A learned potential took the relaxation's first steps, and DFT finished it. No distortion of lower symmetry was looked for, except any that an order of spins or orbitals brings, so the crystal may be unstable against one.", "The hull is built from a list of measured and predicted phases of these elements, in the same method. Most of those were relaxed by a learned potential and then loosely by DFT, which in a few left the potential's cell as it was.", "In our tests the cohesive energies of 22 transition metals missed by 0.4 eV per atom on average, and a compound carries its elements' errors in proportion.", "The states at the Fermi level are averaged over about 0.1 eV.", "A label such as Mn1 counts that element's sites, in the structure's order.", "Our list of phases has no other structure of this formula, so none was compared.", "r²SCAN can give a metal moments that are too large, or that the real one lacks, and can choose the wrong order."], "caution": "Some of these results are doubtful; see the notes after them.", "structure": {"cell": {"a": 3.593, "c": 14.309}, "sites": [["Mn", "1a", 0, 0, 0], ["Mn", "2g", 0, 0, 0.2443], ["Ni", "1c", 0.5, 0.5, 0], ["Ni", "1d", 0.5, 0.5, 0.5], ["Ni", "2h", 0.5, 0.5, 0.2451], ["Ni", "4i", 0, 0.5, 0.1221], ["Ni", "4i", 0, 0.5, 0.3658], ["In", "1b", 0, 0, 0.5]], "relaxed_in": "r²SCAN", "before_relaxation": {"source": "a guess, made by putting other elements into a known structure and scaling its cell", "space_group": "P4/mmm", "cell": {"a": 3.597, "c": 14.39}, "sites": [["Mn", "1a", 0, 0, 0], ["Mn", "2g", 0, 0, 0.2466], ["Ni", "1c", 0.5, 0.5, 0], ["Ni", "1d", 0.5, 0.5, 0.5], ["Ni", "2h", 0.5, 0.5, 0.2458], ["Ni", "4i", 0, 0.5, 0.1229], ["Ni", "4i", 0, 0.5, 0.3677], ["In", "1b", 0, 0, 0.5]]}}, "values": {"formation_energy_eV_per_atom": -0.156, "energy_above_hull_meV_per_atom": 24, "cohesive_energy_eV_per_atom": 4.4, "band_gap_eV": 0.0, "states_at_fermi_level_per_eV_per_atom": 0.46, "unenhanced_sommerfeld_coefficient_mJ_per_K2_per_mol_of_atoms": 1.09, "density_g_per_cm3": 8.84, "volume_Å3_per_atom": 11.55, "magnetic_order": "ferromagnetic", "kind_of_order_is_decided_in_this_method": false, "net_moment_μB_per_formula_unit": 17.53, "dimensions_of_bonding": 3, "is_polar": false, "nearest_neighbours_Å": {"Ni–Ni": 2.49, "Mn–Ni": 2.5, "Ni–In": 2.54}, "neighbours": {"Mn1 and Mn2": "12 Ni at 2.50 to 2.54 Å [cuboctahedron]", "Ni1 and Ni3": "8 Ni at 2.49 to 2.51 Å and 4 Mn at 2.54 Å [cuboctahedron]", "Ni2": "4 In at 2.54 Å and 8 Ni at 2.63 Å [cuboctahedron]", "Ni4": "4 Mn at 2.51 Å and 8 Ni (4 at 2.51 and 4 at 2.54 Å) [cuboctahedron]", "Ni5": "8 Ni (2 at 2.49, 4 at 2.54 and 2 at 2.63 Å), 2 Mn at 2.50 Å and 2 In at 2.63 Å [cuboctahedron]", "In": "12 Ni (4 at 2.54 and 8 at 2.63 Å) [cuboctahedron]"}, "shortest_distances_of_other_pairs_Å": {"Mn–Mn": 3.5, "In–In": 3.59, "Mn–In": 3.66}, "lowest_mixture_of_other_formulas": [{"formula": "MnNi3", "space_group": "Pm-3m", "share_of_atoms": 0.75, "formation_energy_eV_per_atom": -0.203, "structure_is_from": "the Materials Project"}, {"formula": "NiIn", "space_group": "P6/mmm", "share_of_atoms": 0.125, "formation_energy_eV_per_atom": -0.222, "structure_is_from": "the Materials Project"}, {"formula": "Ni", "share_of_atoms": 0.125}], "energy_above_that_mixture_meV_per_atom": 24}, "notes_on_the_results": {"notes": ["The formation energy is relative to antiferromagnetic δ-Mn (lower in r²SCAN than its usual form), ferromagnetic fcc Ni and tetragonal In.", "The magnetic order is undecided, since the lowest states are too close to rank with confidence."]}, "run_times": {"relaxation_and_ground_state": ["The learned potential PET-OMat, first guess at the structure, which DFT may not use (16 atoms): 7 s on 4 vCPUs (AMD EPYC).", "r²SCAN single point, 6 runs (16 atoms, spin-polarised): from 24 s (50 k-points) to 49 s (196 k-points, light settings) on 4 vCPUs (Intel Xeon), summing to 3.8 min.", "r²SCAN single point, 15 runs (spin-polarised): from 23 s (32 atoms, 98 k-points, light settings) to 3.4 min (32 atoms, 676 k-points) on 16 vCPUs (Intel Xeon), summing to 20 min.", "r²SCAN relaxation (16 atoms, 256 k-points, spin-polarised, 5 steps): 30 s on 16 vCPUs (Intel Xeon).", "r²SCAN single point with band energies (16 atoms, 1,352 k-points, bands at 141 k-points, spin-polarised): 39 s on 16 vCPUs (AMD EPYC).", "Together these used 5.9 vCPU-hours."]}}